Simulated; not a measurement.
{"material": "amorphous Si₅₃Al₄₀Zr₇ oxide", "nominal_atomic_percent": {"Al": 14.29, "O": 64.29, "Si": 18.93, "Zr": 2.5}, "how_its_cells_were_made": "The learned potential PET-MAD-S 1.6 cooled 6 melts of about 98 atoms (starting temperature 3700 to 4400 K) at 81 to 98 K/ps, with its pressure corrected to DFT's, to 45% of their starting temperature, and then to 300 K in a few ps. VASP, in r²SCAN+rVV10 without spin, then relaxed each glass's atoms and volume at 0 K. Springs kept the hot anions from pairing. So fast a quench leaves more disorder than a real glass has, and the composition may really crystallise or unmix.", "cell": "Number 3 of 6. One cell's values scatter about the glass's.", "atoms_in_the_cell": {"Al": 14, "O": 63, "Si": 18, "Zr": 3}, "structure": {"method": "A learned potential's quench, last relaxed in r²SCAN+rVV10 by our DFT code.", "cubic_cell_side_angstrom": 10.816, "positions_angstrom": {"Al": [[2.05, 2.31, 7.1], [9.51, 5.93, 1.75], [8.41, 10.36, 5.75], [7.57, 6.07, 9.82], [4.51, 3.81, 7.08], [3.26, 6.09, 9.45], [7.43, 7.96, 7.08], [1.09, 2.51, 2.51], [3.89, 8.53, 7.16], [8.57, 6.99, 4.72], [6.94, 2.3, 7.49], [9.95, 0.56, 10.65], [9.89, 3.47, 3.95], [3.34, 8.49, 1.01]], "O": [[6.05, 0.73, 0.74], [0.41, 2.36, 7.38], [10.18, 1.96, 2.9], [1.47, 4.02, 1.86], [9.35, 2.9, 5.47], [1.81, 5.59, 4.34], [0.35, 6.84, 9.1], [6.61, 1.03, 8.6], [7.28, 9.17, 1.46], [10.07, 10.52, 1.56], [5.07, 6.79, 4.17], [9.99, 6.0, 4.95], [3.74, 2.03, 7.7], [2.5, 7.87, 2.44], [8.66, 10.71, 3.97], [3.61, 3.45, 4.04], [4.05, 10.07, 7.95], [3.19, 7.08, 0.05], [8.35, 7.2, 2.99], [1.83, 1.14, 1.86], [5.84, 5.7, 10.08], [4.75, 0.42, 5.67], [0.84, 0.65, 10.21], [4.72, 5.31, 6.23], [5.84, 1.9, 3.7], [9.49, 2.24, 10.51], [7.55, 9.71, 7.45], [4.0, 4.64, 8.73], [0.44, 10.48, 3.83], [4.3, 2.48, 1.8], [10.47, 4.23, 8.88], [2.85, 7.39, 8.2], [8.08, 4.39, 9.81], [7.31, 1.01, 5.92], [8.73, 2.54, 7.9], [5.47, 7.82, 6.68], [7.21, 6.39, 5.7], [2.0, 9.65, 0.78], [2.26, 0.66, 6.4], [10.51, 5.39, 0.4], [1.09, 6.44, 6.63], [2.61, 3.78, 6.3], [9.34, 4.59, 2.81], [2.81, 8.92, 5.85], [1.01, 3.15, 4.26], [6.16, 3.77, 8.13], [8.8, 10.56, 9.66], [5.3, 2.99, 10.41], [8.51, 8.52, 5.63], [8.21, 6.72, 0.6], [0.63, 8.92, 7.5], [9.89, 0.39, 6.39], [0.09, 7.08, 2.06], [7.82, 7.05, 8.45], [0.66, 8.09, 4.54], [1.92, 5.11, 10.12], [3.5, 0.94, 10.66], [5.94, 6.89, 1.81], [5.84, 4.46, 3.04], [6.39, 9.55, 9.85], [5.7, 2.77, 6.13], [4.74, 9.38, 1.14], [3.72, 5.51, 2.16]], "Si": [[7.38, 7.59, 1.73], [9.84, 2.01, 6.7], [5.11, 5.92, 2.79], [2.29, 4.07, 4.71], [0.34, 5.35, 9.78], [5.59, 6.48, 5.66], [3.83, 0.51, 7.01], [2.05, 0.46, 0.42], [7.38, 10.46, 8.91], [0.67, 6.54, 5.08], [5.46, 4.27, 9.49], [4.79, 1.73, 0.45], [1.17, 7.46, 7.87], [4.92, 3.12, 3.12], [9.2, 3.34, 9.4], [5.92, 1.46, 5.23], [6.11, 9.93, 0.58], [9.89, 0.34, 3.08]], "Zr": [[1.1, 9.82, 5.79], [0.81, 8.86, 2.48], [1.89, 5.84, 1.46]]}}, "density": {"method": "The volume that VASP's r²SCAN+rVV10 gave after the learned potential's quench.", "known_error": "It was 4% from the measured density (root mean square) in 45 oxide glasses and dense films.", "g_per_cm3": 2.84}, "thermal_conductivity": {"method": "Calculated by the harmonic theory of Allen and Feldman, in r²SCAN+rVV10 without spin, by our plane-wave PAW DFT code. That relaxed the cell's atoms again at its volume, to 0.003 eV/Å, and found its force constants by perturbation theory, at 500 eV and Γ. They were interpolated to 4×4×4 wavevectors, with the long-ranged forces of the Born charges. A mode's diffusivity sums its couplings to the others by the heat flux, and we gave that sum's delta function a Gaussian's standard deviation of 1.5 meV, which is four spacings of the lower half of the modes. The modes have Bose–Einstein statistics, and the structure is frozen at every temperature. Anharmonicity, the long free paths of sound waves, any electrons' heat and a film's interfaces are left out.", "known_error": "It usually reads low, and it failed its check on films. For about 55 bulk oxide glasses at room temperature, it gave a median 0.8 of the measured value, and 0.65 to 1.1 for eight in ten. About a quarter of those were measured as diffusivities, which we multiplied by our own heat capacities. For 19 oxide and nitride films the median was 0.8 too, but that range was 0.5 to 1.6, and it predicted the changes between one laboratory's films no better than assuming none. In–Zn and In–Ga–Zn oxides read 0.45 to 0.75, and no oxide of Hf or Zr could be checked. Other temperatures are nearly unchecked, and the cold values can be much lower still, as Si₃N₄'s was at 100 K.", "at_300_k_w_per_m_k": 0.959, "along_x_y_and_z_at_300_k_w_per_m_k": [0.874, 1.05, 0.95], "by_temperature_w_per_m_k": {"100 K": 0.441, "150 K": 0.639, "200 K": 0.781, "250 K": 0.883, "300 K": 0.959, "400 K": 1.06, "500 K": 1.12, "600 K": 1.16}}, "dielectric_response": {"method": "Perturbation theory in r²SCAN+rVV10 by our DFT code, on a shifted 2×2×2 mesh, with the ions' part from the harmonic modes at Γ. One soft mode can dominate that part in a cell.", "known_error": "These weren't themselves checked against measurements. In 356 oxide cells both constants were a median 2% above those of a method in VASP, whose static constant erred by about 25% against measured oxides. That one was 1.6 to 1.8 times too high for five of nine films with much La or Zr, and only 0.4 to 0.6 of the four highest measured constants, those of Nb₂O₅, SrTa₂O₆, LaLuO₃ and a bismuth borate.", "electronic_dielectric_constant": 2.58, "static_dielectric_constant": 6.17, "mean_born_charges_e": {"Al": 2.79, "O": -1.74, "Si": 3.2, "Zr": 4.25}}, "run_times": ["r²SCAN+rVV10 relaxation, perturbation theory with a field and Allen–Feldman sums in our DFT code (98 atoms): 319 s on 16 vCPUs (AMD EPYC)."]}